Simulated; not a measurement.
{"material": "amorphous Mg₀.₈Y₀.₂O₁.₁ on GaN", "family": "amorphous insulators on GaN and silicon carbide", "design": {"channel": "GaN", "host": "Mg", "guest": "Y", "share": 0.2, "nitrogen": 0}, "what": "one cell of amorphous Mg₀.₈Y₀.₂O₁.₁", "formula": "Mg48Y12O66", "method": "Quenched from the melt with the learned potential PET-MAD, which also gave the vibrations, and relaxed with its cell in r²SCAN (our DFT code). The gap with vibrations is from one snapshot, so its difference from the gap at rest is noisy. A gap is at Γ. It passes over one filled level for every 20 anions, and up to as many empty ones that are spread over fewer than ten atoms. The optical permittivity is from r²SCAN in VASP.", "check_against_measurements": {"summary": "Barriers for holes were compared with 18 photoemission values from three groups, mostly of simple oxides on GaN. A change of insulator within one group's values was 0.63 eV off, against 1.03 eV for predicting no change, but among the metal oxides alone it was hardly better than predicting no change. Barriers for electrons failed the same check (1.6 eV off, no better than no change), and oxynitrides, the interface's own dipole and the other properties are unchecked.", "properties": {"barrier for holes": {"bar": "missed, with an error in a change of 0.63 eV, where 0.5 was allowed and predicting no change gives 1.03", "least_change_taken_as_resolved": "0.65 eV"}}, "failed": {"barrier for electrons": "an error in a change of 1.63 eV, against a bar of 0.50 and 1.60 for predicting no change"}}, "caveats": ["The hybrid's gaps of these glasses can miss those of real films by about 2 eV either way. Silica's is 9.9 eV against a measured 8.9 (Afanas'ev and Stesmans, 2000), and MgO's barriers on GaN are 2.3 eV for holes and 0.1 for electrons, against a measured 1.2 and 2.8 (Supardan and colleagues, 2019)."], "caution": "Some of these results are doubtful; see the notes after them.", "quench_ps": 14.4, "partly_crystallised": false, "density_g_cm3": 3.51, "optical_permittivity_zz": 3.156, "gap_ev": {"r2scan": 3.652, "hse06": 4.583, "dielectric_dependent_pbe0": 5.928, "dielectric_dependent_pbe0_with_vibrations": 5.628}, "cations": {"Mg": {"anions_around": 4.458, "median_bond_angstrom": 2.01}, "Y": {"anions_around": 6.25, "median_bond_angstrom": 2.275}}, "largest_force_left_ev_angstrom": 0.064, "structure_from_learned_potential": {"lattice_angstrom": [[11.607, 0.0, 0.0], [0.0, 11.607, 0.0], [0.0, 0.0, 11.607]], "sites_fractional": [["O", 0.0922, 0.518, 0.3784], ["Mg", 0.3079, 0.4705, 0.638], ["O", 0.4408, 0.4609, 0.7486], ["Mg", 0.7094, 0.1471, 0.5897], ["O", 0.2813, 0.3987, 0.904], ["O", 0.4442, 0.9389, 0.609], ["O", 0.6475, 0.9957, 0.743], ["O", 0.4865, 0.3009, 0.3895], ["Mg", 0.773, 0.5414, 0.5629], ["Mg", 0.1556, 0.5133, 0.2201], ["O", 0.6675, 0.5572, 0.8544], ["O", 0.2689, 0.6763, 0.8385], ["O", 0.3655, 0.8589, 0.0385], ["O", 0.2521, 0.8193, 0.4634], ["Mg", 0.9867, 0.448, 0.6149], ["O", 0.2341, 0.9157, 0.7956], ["Mg", 0.3743, 0.4224, 0.3793], ["O", 0.7377, 0.2383, 0.4456], ["Mg", 0.5603, 0.9612, 0.8839], ["Mg", 0.1972, 0.191, 0.5803], ["Mg", 0.7171, 0.0896, 0.3494], ["Mg", 0.5232, 0.7318, 0.052], ["Mg", 0.6876, 0.9211, 0.0758], ["Mg", 0.2407, 0.8106, 0.9376], ["Mg", 0.3688, 0.5483, 0.883], ["Mg", 0.6691, 0.7166, 0.8171], ["O", 0.8789, 0.0431, 0.3204], ["Mg", 0.8451, 0.5434, 0.8473], ["Mg", 0.8594, 0.1259, 0.1418], ["Mg", 0.2712, 0.1219, 0.3018], ["O", 0.4349, 0.0734, 0.8523], ["O", 0.8774, 0.8999, 0.6382], ["O", 0.8418, 0.4426, 0.7049], ["O", 0.218, 0.972, 0.2373], ["Mg", 0.9886, 0.2139, 0.6885], ["O", 0.4402, 0.9549, 0.316], ["O", 0.136, 0.2291, 0.3101], ["O", 0.9105, 0.2602, 0.2373], ["O", 0.6687, 0.637, 0.1145], ["Mg", 0.9913, 0.1631, 0.3846], ["Y", 0.8122, 0.2806, 0.8655], ["O", 0.2362, 0.6728, 0.2126], ["O", 0.6459, 0.1869, 0.2151], ["O", 0.1012, 0.8276, 0.0344], ["Mg", 0.8791, 0.9741, 0.4884], ["Mg", 0.5689, 0.8479, 0.322], ["Mg", 0.1355, 0.3603, 0.4229], ["Mg", 0.4059, 0.2283, 0.5221], ["O", 0.8434, 0.8528, 0.0942], ["Mg", 0.889, 0.7309, 0.6561], ["O", 0.6153, 0.4805, 0.5771], ["O", 0.777, 0.1452, 0.9944], ["O", 0.1214, 0.116, 0.7128], ["Y", 0.0673, 0.94, 0.6791], ["O", 0.832, 0.1635, 0.7026], ["Y", 0.3441, 0.79, 0.6914], ["O", 0.7203, 0.6953, 0.6295], ["O", 0.556, 0.2131, 0.6114], ["Y", 0.759, 0.341, 0.2919], ["Mg", 0.0554, 0.2493, 0.1641], ["O", 0.3083, 0.4302, 0.2213], ["Mg", 0.5405, 0.629, 0.597], ["Mg", 0.6182, 0.4453, 0.742], ["Mg", 0.0762, 0.9593, 0.1503], ["O", 0.1052, 0.3904, 0.0856], ["O", 0.4474, 0.5634, 0.3527], ["Y", 0.3624, 0.0441, 0.0312], ["O", 0.3396, 0.1995, 0.6862], ["Mg", 0.6066, 0.334, 0.502], ["O", 0.9401, 0.6057, 0.5375], ["O", 0.2298, 0.1549, 0.9536], ["O", 0.4818, 0.7412, 0.2204], ["O", 0.0191, 0.8468, 0.2767], ["O", 0.0048, 0.2715, 0.8509], ["O", 0.4488, 0.5783, 0.0271], ["Mg", 0.3859, 0.7005, 0.4216], ["O", 0.1401, 0.5086, 0.6603], ["O", 0.6274, 0.8242, 0.9494], ["O", 0.5189, 0.7444, 0.7266], ["Mg", 0.2683, 0.0854, 0.7926], ["Mg", 0.5314, 0.0561, 0.2171], ["Y", 0.6313, 0.863, 0.5983], ["O", 0.338, 0.6292, 0.5724], ["Mg", 0.4924, 0.0781, 0.69], ["O", 0.2958, 0.1093, 0.4668], ["O", 0.97, 0.6036, 0.1729], ["O", 0.2834, 0.3598, 0.508], ["O", 0.3839, 0.1658, 0.1823], ["Y", 0.94, 0.8297, 0.9396], ["Mg", 0.966, 0.4864, 0.0507], ["Mg", 0.0571, 0.1214, 0.9185], ["O", 0.8192, 0.4323, 0.9908], ["Mg", 0.8191, 0.6885, 0.1482], ["Mg", 0.8474, 0.881, 0.2662], ["Mg", 0.0848, 0.7312, 0.1753], ["Mg", 0.5081, 0.2961, 0.2215], ["O", 0.6142, 0.4304, 0.2097], ["O", 0.0771, 0.7482, 0.6758], ["O", 0.038, 0.287, 0.542], ["Mg", 0.619, 0.1898, 0.0294], ["Mg", 0.1316, 0.9157, 0.3812], ["Y", 0.1364, 0.6456, 0.5229], ["O", 0.8527, 0.715, 0.8266], ["Mg", 0.8164, 0.008, 0.7598], ["O", 0.0444, 0.0149, 0.4927], ["O", 0.675, 0.9504, 0.2433], ["Y", 0.4327, 0.2896, 0.8294], ["Y", 0.6212, 0.4766, 0.0195], ["O", 0.7103, 0.002, 0.4938], ["Mg", 0.3359, 0.8407, 0.2088], ["Mg", 0.1174, 0.6218, 0.787], ["O", 0.7925, 0.7245, 0.312], ["O", 0.7769, 0.4995, 0.3889], ["Y", 0.2957, 0.3188, 0.0738], ["Mg", 0.3852, 0.5888, 0.19], ["O", 0.0189, 0.1016, 0.0855], ["O", 0.9643, 0.9854, 0.8459], ["Mg", 0.3653, 0.9589, 0.4652], ["Mg", 0.112, 0.3917, 0.898], ["Mg", 0.9143, 0.5983, 0.3602], ["O", 0.4851, 0.3059, 0.0343], ["O", 0.5469, 0.7507, 0.4607], ["O", 0.5549, 0.0324, 0.0466], ["Y", 0.6279, 0.6009, 0.3031], ["O", 0.6237, 0.3136, 0.8555], ["O", 0.0217, 0.5392, 0.8969]]}, "structure_after_r2scan": {"lattice_angstrom": [[11.442, 0.009, 0.038], [0.009, 11.841, -0.236], [0.038, -0.236, 11.49]], "sites_fractional": [["O", 0.0976, 0.5002, 0.3917], ["Mg", 0.313, 0.485, 0.6275], ["O", 0.4284, 0.4652, 0.7505], ["Mg", 0.7077, 0.1502, 0.5928], ["O", 0.2751, 0.3946, 0.9098], ["O", 0.4421, 0.9406, 0.6124], ["O", 0.6407, 1.0, 0.7558], ["O", 0.5032, 0.2938, 0.3797], ["Mg", 0.7723, 0.54, 0.5668], ["Mg", 0.152, 0.5065, 0.2289], ["O", 0.6711, 0.5538, 0.8512], ["O", 0.2668, 0.6748, 0.8385], ["O", 0.3765, 0.8515, 0.0357], ["O", 0.2626, 0.8213, 0.4457], ["Mg", 0.996, 0.4497, 0.5883], ["O", 0.2397, 0.9185, 0.812], ["Mg", 0.3952, 0.4186, 0.3707], ["O", 0.747, 0.2433, 0.4555], ["Mg", 0.5445, 0.9283, 0.8786], ["Mg", 0.1809, 0.1367, 0.575], ["Mg", 0.7301, 0.0928, 0.3541], ["Mg", 0.5261, 0.724, 0.0538], ["Mg", 0.6893, 0.9172, 0.0763], ["Mg", 0.2419, 0.8055, 0.9429], ["Mg", 0.3552, 0.5461, 0.8898], ["Mg", 0.6754, 0.7099, 0.8153], ["O", 0.8952, 0.0465, 0.349], ["Mg", 0.8514, 0.5423, 0.8443], ["Mg", 0.828, 0.1536, 0.1147], ["Mg", 0.2731, 0.1195, 0.294], ["O", 0.4397, 0.0893, 0.8631], ["O", 0.8708, 0.8956, 0.641], ["O", 0.8562, 0.4406, 0.6946], ["O", 0.2204, 0.974, 0.2219], ["Mg", 0.9947, 0.2219, 0.6912], ["O", 0.4503, 0.9563, 0.3085], ["O", 0.1376, 0.2253, 0.3008], ["O", 0.9029, 0.2659, 0.2345], ["O", 0.6704, 0.6309, 0.1133], ["Mg", 0.9789, 0.19, 0.3782], ["Y", 0.8071, 0.2973, 0.8473], ["O", 0.2293, 0.6617, 0.2153], ["O", 0.6686, 0.1815, 0.2119], ["O", 0.0987, 0.8244, 0.0361], ["Mg", 0.8892, 0.9919, 0.5094], ["Mg", 0.5825, 0.8499, 0.3233], ["Mg", 0.1588, 0.3481, 0.4243], ["Mg", 0.3989, 0.227, 0.5202], ["O", 0.8467, 0.8515, 0.0998], ["Mg", 0.8889, 0.7316, 0.6526], ["O", 0.6089, 0.4835, 0.5776], ["O", 0.7644, 0.1458, 0.9522], ["O", 0.1118, 0.1099, 0.7322], ["Y", 0.0586, 0.934, 0.6971], ["O", 0.8381, 0.1611, 0.6979], ["Y", 0.3424, 0.7951, 0.6937], ["O", 0.7172, 0.6931, 0.6326], ["O", 0.5496, 0.2142, 0.614], ["Y", 0.7517, 0.3443, 0.3011], ["Mg", 0.0493, 0.2448, 0.1579], ["O", 0.3089, 0.4272, 0.2232], ["Mg", 0.5449, 0.6412, 0.594], ["Mg", 0.6, 0.4525, 0.7411], ["Mg", 0.0644, 0.9625, 0.1505], ["O", 0.0977, 0.3896, 0.0916], ["O", 0.4499, 0.565, 0.3527], ["Y", 0.3564, 0.0358, 0.0384], ["O", 0.3288, 0.1847, 0.6829], ["Mg", 0.6051, 0.3313, 0.5095], ["O", 0.941, 0.6134, 0.5322], ["O", 0.2202, 0.1502, 0.9704], ["O", 0.4826, 0.7391, 0.226], ["O", 0.0213, 0.849, 0.2809], ["O", 0.9999, 0.274, 0.8584], ["O", 0.4474, 0.574, 0.0281], ["Mg", 0.3932, 0.7068, 0.4162], ["O", 0.143, 0.5149, 0.6498], ["O", 0.6365, 0.8133, 0.953], ["O", 0.5214, 0.7643, 0.7394], ["Mg", 0.2648, 0.0862, 0.8045], ["Mg", 0.5441, 0.0573, 0.2132], ["Y", 0.6438, 0.8697, 0.605], ["O", 0.3454, 0.6404, 0.5712], ["Mg", 0.4884, 0.0793, 0.6939], ["O", 0.2987, 0.1036, 0.4566], ["O", 0.9627, 0.6074, 0.1833], ["O", 0.3066, 0.3687, 0.5031], ["O", 0.3921, 0.1631, 0.1806], ["Y", 0.9374, 0.8264, 0.9402], ["Mg", 0.9598, 0.4883, 0.0587], ["Mg", 0.047, 0.1222, 0.9184], ["O", 0.8173, 0.431, 0.9873], ["Mg", 0.816, 0.6966, 0.1512], ["Mg", 0.8509, 0.8901, 0.2766], ["Mg", 0.0842, 0.7307, 0.176], ["Mg", 0.5225, 0.2838, 0.2036], ["O", 0.6144, 0.4274, 0.205], ["O", 0.0864, 0.7495, 0.6763], ["O", 0.0458, 0.2757, 0.5354], ["Mg", 0.5904, 0.1675, 0.9592], ["Mg", 0.1372, 0.92, 0.3822], ["Y", 0.1409, 0.6476, 0.5155], ["O", 0.8615, 0.7063, 0.822], ["Mg", 0.802, 0.0375, 0.801], ["O", 0.0677, 0.0049, 0.5197], ["O", 0.6854, 0.9558, 0.245], ["Y", 0.4176, 0.2952, 0.8169], ["Y", 0.6188, 0.4709, 0.0171], ["O", 0.7096, 0.0075, 0.4983], ["Mg", 0.3441, 0.844, 0.2113], ["Mg", 0.1137, 0.6201, 0.7848], ["O", 0.7813, 0.7371, 0.3154], ["O", 0.7734, 0.5081, 0.3903], ["Y", 0.2952, 0.3114, 0.0767], ["Mg", 0.3808, 0.5847, 0.1908], ["O", 0.9949, 0.0998, 0.0846], ["O", 0.9538, 0.9822, 0.8586], ["Mg", 0.3761, 0.9577, 0.4608], ["Mg", 0.1058, 0.3931, 0.9077], ["Mg", 0.9014, 0.6136, 0.361], ["O", 0.4843, 0.2996, 0.0246], ["O", 0.552, 0.7591, 0.4639], ["O", 0.5567, 0.0224, 0.0421], ["Y", 0.6269, 0.6028, 0.3007], ["O", 0.6141, 0.3164, 0.8391], ["O", 0.0231, 0.5401, 0.9038]]}, "notes_on_the_results": {"known_limit": "Against 12 measured cases on GaN and SiC, ten of this method's conduction edges were within about 0.8 eV, as often high as low. MgO's was about 3 eV too low, and that of an oxide of Al and Ti 1.5 eV too high. So a change in the barrier for electrons between insulators was no better than predicting none. "}, "run_times": ["r²SCAN and HSE06 on the channel's crystal in our DFT code (4 atoms): 11 s on 16 vCPUs (Intel Xeon).", "melt, quench and vibrations of the glass with PET-MAD, 6 runs (126 atoms): 1,035 to 3,420 s each on 4 vCPUs (AMD EPYC, Intel Xeon).", "r²SCAN relaxation of the glass in our DFT code, 6 runs (126 atoms): 81 to 481 s each on 16 vCPUs (AMD EPYC, Intel Xeon).", "levels of the glass in our DFT code, once with HSE06 and twice with dielectric-dependent PBE0, 6 runs (126 atoms): 301 to 694 s each on 16 vCPUs (AMD EPYC, Intel Xeon).", "melt and quench of the insulator on the channel with PET-MAD, 10 runs (303 atoms): 1,526 to 2,044 s each on 16 vCPUs (AMD EPYC).", "r²SCAN relaxation of the stack in our DFT code, 10 runs (393 atoms): 382 to 830 s each on 16 vCPUs (Intel Xeon)."]}